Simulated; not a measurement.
{"formula": "BiOI", "space_group": "P4/nmm", "property": "relaxed structure and ground state", "method": {"name": "optB86b-vdW", "program": "VASP 6.6.1", "in_general": "The crystal is relaxed with density functional theory in VASP, a plane-wave PAW code, using optB86b-vdW, a nonlocal van der Waals functional, with spin. DFT starts from a learned potential's guess (PET-MAD or PET-OMat) where that lies near the starting structure, and from the starting structure too where the guess goes far. A few collinear magnetic orders are tried wherever a moment survives, and the relaxation keeps the starting symmetry unless such an order lowers it. All this is at 0 K, for perfectly ordered crystals, without zero-point energy, spin–orbit coupling or a Hubbard U. VASP gives the energies, forces and stresses, and our own optimiser moves the atoms and the cell, with the stress corrected for the finite cutoff.", "caveats": ["Spin–orbit coupling, which is left out, may narrow or close this gap. In our tests on 266 insulators with bismuth, pooled over methods from PBE and r²SCAN to hybrids and G₀W₀, it took 0.45 eV off the gap in the median, and up to 1.7."]}, "structure": {"origin_choice": 2, "cell": {"a": 4.01, "c": 9.212}, "sites": [["Bi", "2c", 0.25, 0.25, 0.1338], ["O", "2a", 0.75, 0.25, 0], ["I", "2c", 0.25, 0.25, 0.6666]], "relaxed_in": "optB86b-vdW", "starting_structure": "a measured one from the Crystallography Open Database", "before_relaxation": {"space_group": "P4/nmm", "origin_choice": 2, "cell": {"a": 3.994, "c": 9.155}, "sites": [["Bi", "2c", 0.25, 0.25, 0.1336], ["O", "2a", 0.75, 0.25, 0], ["I", "2c", 0.25, 0.25, 0.6659]]}}, "values": {"volume_Å3_per_atom": 24.69, "density_g_per_cm3": 7.89, "formation_energy_eV_per_atom": -1.06, "band_gap_eV": 1.51, "least_direct_gap_eV": 1.79, "magnetic_order": "none"}, "measured": ["Measured at 295 K: a = 3.994 Å and c = 9.155 Å (Kandanapitiye et al., Inorganic Chemistry, 2014; COD 4341500). The relaxed volume is 1.4% larger. In the measured cell, the relaxed fractional coordinates put every atom within 0.01 Å of its measured place."], "notes_on_the_results": {"notes": ["Relaxed BiOI: space group P4/nmm, 6 atoms in the primitive cell, 24.69 Å³ per atom, 7.89 g/cm³", "Neighbours: Bi has 4 O at 2.35 Å and 4 I at 3.38 Å [BiO₄I₄ square antiprism]. O has 4 Bi at 2.35 Å. I has 4 Bi at 3.38 Å. The shortest Bi–Bi distance is 3.76 Å.", "The strongest bonds, judged by their lengths, form layers, and the shortest contact between those is I–I at 4.18 Å.", "Formation energy: −1.060 eV per atom, from rhombohedral Bi (space group R-3m), O₂ molecules and solid I₂ (space group Cmce).", "Magnetism: no moments survive from a start with parallel spins.", "Band gap (optB86b-vdW): 1.51 eV, indirect, from a point near k = (0.42, 0, 0.5) to a point near k = (0, 0, 0.22). The least direct gap is 1.79 eV, at Z. Spin–orbit coupling, which is left out, may narrow or close this gap. In our tests on 266 insulators with bismuth, pooled over methods from PBE and r²SCAN to hybrids and G₀W₀, it took 0.45 eV off the gap in the median, and up to 1.7. Here k is in the reciprocal axes of the conventional cell."]}, "run_times": {"this_calculation": ["VASP, optB86b-vdW single point (6 atoms, 32 k-points, spin-polarised, light settings): 23 s on 16 vCPUs (Intel Xeon).", "The learned potential PET-OMat, finite-difference Hessian to precondition DFT's relaxation, 2 runs (6 atoms): 10 to 13 s each on 4 vCPUs (Intel Xeon).", "VASP, optB86b-vdW relaxation, 2 runs (6 atoms): 1.9 min (32 k-points, 5 steps) and 2.0 min (128 k-points, 3 steps) on 16 vCPUs (AMD EPYC).", "VASP, optB86b-vdW single point with band energies (6 atoms, 64 k-points, bands at 105 k-points): 63 s on 16 vCPUs (Intel Xeon).", "Together these used 87 vCPU-minutes."]}}